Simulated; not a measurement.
{"formula": "HfS2", "space_group": "Fd-3m", "property": "point defect", "of": {"defect": "F on S's site"}, "method": {"name": "DD-RSH-CAM supercell at one k-point, with the atoms held where r²SCAN left them after a search in PBEsol, and corrected for its size", "program": "VASP 6.6.1, with our DFT code for the band gap and the permittivities, and pydefect 0.10.1 for the correction", "known_error": "Seventeen donors' levels were 0.19 eV from measured ones on average, but the six deeper than 0.1 eV were 0.4 off and the worst 1.7."}, "notes": ["Charges from +1 to −1 were calculated, in a supercell of 48 atoms whose images lie 10.4 Å apart. There, at one mean-value k-point, away from Γ, VASP relaxed seven defect structures with PBEsol, and then, with r²SCAN, the best at each charge that the defect held. A relaxation stops, often at its first step in the second functional, once it is predicted to gain under 4 meV more in the first or 8 meV in the second, and that gain is counted. One that runs out of steps may have up to 50 meV left. The size correction (after Kumagai and Oba) uses a static permittivity of 34.", "Only the nearest neighbours are listed, so longer bonds may be left out.", "A shallow level's depth isn't the hybrid's own, since the model takes its mass and permittivity from the study in r²SCAN."], "caution": "Some of these results are doubtful; see the notes after them.", "structure": {"origin_choice": 2, "cell": {"a": 10.359}, "sites": [["Hf", "16c", 0, 0, 0], ["S", "32e", 0.246, 0.246, 0.246]], "relaxed_in": "r²SCAN", "starting_structure": "a calculated one from the Alexandria database"}, "values": {"host_band_gap_eV": 1.67, "stable_charges": [1, 0], "transition_levels": [{"charges": "+1/0", "above_valence_band_eV": 1.67, "below_conduction_band_eV": 0.0, "kind": "shallow donor"}]}, "ground_state": {"method": "r²SCAN", "program": "our DFT code", "energy_above_hull_meV_per_atom": 9, "magnetic_order": "none"}, "notes_on_the_results": {"notes": ["VASP then ran DD-RSH-CAM on two of the defect's structures and on the perfect cell, with the atoms held. Those are the states that were stable in r²SCAN or might become so, and the hybrid hasn't tested any other charge. The valence-band top is the perfect cell's highest level, moved by r²SCAN's step from its k-point to the true top, and the gap of 1.7 eV is DD-RSH-CAM's by our DFT code. These values leave out spin–orbit coupling, which narrows the ground state's gap by 0.05 eV. DD-RSH-CAM's share of exact exchange falls from 100% at short range to 14% at long range, which is the inverse of the crystal's electronic permittivity, and is half way between at 0.4 Å. Where a band edge is made of d levels whose shell isn't full, DD-RSH-CAM's gap can be far too wide: by 1 to 3 eV in the monoxides from MnO to NiO (Liu et al., 2020, J. Phys.: Condens. Matter 32, 015502). In our tests it is 0.7 eV too wide in TiO₂, whose shell is empty, and in LiCoO₂, whose cobalt has no moment, it is 6.5 eV where HSE06 gives 4.2.", "As the Fermi level rises through the gap, the defect's charge goes from +1 to 0. (+1/0) is shallow: no deeper state of its electron was found, and a hydrogen-like model with a calculated band mass of 0.37 free-electron masses binds it by under 0.01 eV. No negative state was found to be stable in the gap.", "Counting from the valence-band top, the study from r²SCAN's energies, in HSE06's gap of 1.4 eV, has (+1/0) shallow, under 0.01 eV from the conduction-band bottom by a hydrogen-like model.", "At a charge of +1, it has 3 Hf at 2.28 to 2.39 Å, where S had 3 Hf at 2.55 Å, and lies 0.6 Å off the site.", "In DD-RSH-CAM some of the charge is in a band at a charge of 0, so that state is left out.", "At a charge of −1 the extra electrons spread widely from each of the search's usual starting structures that settled in PBEsol, whose conduction band lies too low. So two distorted starting structures were relaxed again at a k-point where that band lies 0.43 eV higher. None gave a settled structure with those electrons localised in the gap. A DX centre isn't ruled out.", "These further numbers aren't settled. A state at a charge of 0 isn't counted, since some of the charge is in a band. If it is counted, then by DD-RSH-CAM's own states, at +1 and 0, (+1/0) lies 0.18 eV inside the conduction band. The energy of so spread an electron depends on the cell. At its one k-point, the perfect crystal's lowest empty level lies 0.50 eV above the conduction-band bottom, and the electron gains up to 0.24 eV by exchange with itself.", "The remaining notes are on the crystal's structure and ground state.", "The crystal lies 9 meV per atom above another structure of this formula, one from the Materials Project in space group P-3m1.", "At its size, the gap in r²SCAN is typically 20 to 40% too narrow, by our tests, and can be under half the real one."]}, "run_times": {"this_property": ["Our DFT code, r²SCAN DFPT permittivity and Born charges with their ground state (12 atoms, 5×5×5 k-mesh, further k-points of its own for the field's response): 22 s on 16 vCPUs (AMD EPYC).", "Our DFT code, RPA@r²SCAN dielectric matrix at one q-point with its ground state (12 atoms, 4 k-points, 1,159 empty bands, 150 eV screening cutoff): 27 s on 16 vCPUs (AMD EPYC).", "Our DFT code, DD-RSH-CAM single point (12 atoms, 4×4×4 k-mesh): 45 s on 16 vCPUs (AMD EPYC).", "Our DFT code, HSE06 single point (12 atoms, 4×4×4 k-mesh): 33 s on 16 vCPUs (AMD EPYC).", "Our DFT code, r²SCAN single point with band energies (12 atoms, 4×4×4 k-mesh, bands at 4 k-points): 11 s on 4 vCPUs (AMD EPYC).", "Our DFT code, r²SCAN DFPT Γ-point phonons, permittivity and Born charges with their ground state (12 atoms, 5×5×5 k-mesh, further k-points of its own for the field's response): 56 s on 16 vCPUs (AMD EPYC).", "pydefect, finite-size charge corrections, 7 runs: 2 to 3 s each on 4 vCPUs, summing to 18 s.", "Its runs, timed or not, include those on the perfect crystal, and the semilocal search for the defect's structures."]}}